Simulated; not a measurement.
{"material": "Si₀.₀₃₁₂₅Ge₀.₉₆₈₇₅/AlAs₀.₇₅Sb₀.₂₅ on Ge(110)", "family": "junctions between semiconductors of different families", "design": {"substrate": "Ge", "face": "110", "first": "Si0.03125Ge0.96875", "second": "AlAs0.75Sb0.25"}, "junction": "Si₀.₀₃₁₂₅Ge₀.₉₆₈₇₅/AlAs₀.₇₅Sb₀.₂₅ on Ge(110)", "substrate": "Ge", "face": "110", "method": "VASP. Each layer is strained to the substrate's lattice and relaxed in r²SCAN+rVV10. Its band edges are HSE06's, plus the shift that spin–orbit coupling gives the valence edge in r²SCAN. A superlattice of the two, relaxed in r²SCAN, lines them up. An alloy's conduction edge is the centre of its lowest unfolded valley. Its valence edge comes from the centre of its cell's three top levels, split again by the standard three-band formula, with its parents' calculated splitting under this strain and the cell's own strength of spin–orbit coupling.", "check_against_measurements": {"summary": "Against 14 measured junctions between families, the barrier for holes missed by 0.38 eV on average and by up to 0.75. Ten have germanium or its tin alloy as one side, six of them from one laboratory, and all ten steps came out too large in size. Only two join a III–V to a II–VI, and both came out about 0.2 eV too small. The other two, with silicon and copper chloride, came out 0.6 eV too small, and silicon-rich layers were left out of these rules after that was seen. Ten were measured on (001), where the offset depends on the interface's make-up, and all were calculated on (110). Barriers for electrons missed by 0.34 on average, their changes were no better than predicting none, and the gaps weren't scored.", "properties": {"barrier for holes": {"bar": "missed, with values 0.38 eV off on average against a bar of 0.34, though its error in a change is 0.17 where predicting no change has 0.49", "least_change_taken_as_resolved": "0.65 eV"}}, "failed": {"barrier for electrons": "an error in a change of 0.34 eV, against a bar of 0.17 and 0.33 for predicting no change"}}, "limits": "The atoms are at rest and the interfaces abrupt. Each layer is taken as coherent and uniform, whether or not it could be grown so. This method's gaps are mostly too small, by up to about 0.3 eV in cubic III–V compounds, 0.5 in cubic II–VI ones and 0.9 in ZnO, so it can close a narrow gap that is really open. Real interfaces between families mix and dope each other, which is left out. Against the centre of the top levels in cells of 256 atoms, in r²SCAN without spin–orbit coupling, an alloy's valence edge was mostly within 0.04 eV, but up to 0.12 too low in alloys of very unlike anions, whose highest, partly localised level lay up to 0.18 above it. The small cell also mixes the valleys, so the conduction edge can lie 0.3 eV above the cell's lowest level, and is then uncertain by about 0.1.", "definition": "A barrier is the step in energy that a carrier meets in passing from the first layer into the second, as the mean of the superlattice's two interfaces. For electrons it is the second layer's conduction edge less the first's, and for holes the first layer's valence edge less the second's.", "barriers_eV": {"HSE06": {"electrons": -0.197, "holes": 0.742}, "HSE06 with spin–orbit coupling": {"electrons": -0.197, "holes": 0.733}}, "alignment_as_calculated": "of type II, with electrons in the second layer and holes in the first, whose edges lie 0.53 eV apart (within the method's error of touching), though its smaller barrier is near enough to zero for the method's error to change the type", "first_layer": {"material": "Si0.03125Ge0.96875", "cell": "one special quasirandom structure of 32 atoms", "unstrained_a_by_Vegards_law_A": 5.643, "mean_strain_in_plane_percent": 0.12, "strain_along_growth_axis_percent": -0.03, "mean_tensile_stress_in_plane_GPa": 0.3, "mean_bond_lengths_A": {"Ge–Ge": 2.448, "Si–Ge": 2.41}, "band_gap_eV": {"HSE06": 0.812, "HSE06 with spin–orbit coupling": 0.724}, "HSE06_valleys_above_conduction_edge_eV": {"L": [0.0, 0.0, 0.02, 0.02], "Γ": [0.15], "Δ": [0.22, 0.22, 0.22], "X": [0.4, 0.4, 0.39]}, "splitting_of_top_two_valence_bands_from_its_parents_under_this_strain_eV": 0.01, "small_cells_own_highest_level_above_the_valence_edge_eV": -0.0, "structure_before_relaxing": {"cell_A": [[7.99, 0.0, 0.0], [0.0, 11.3, 0.0], [0.0, 0.0, 7.974]], "symbols": ["Si", "Ge", "Ge", "Ge", "Ge", "Ge", "Ge", "Ge", "Ge", "Ge", "Ge", "Ge", "Ge", "Ge", "Ge", "Ge", "Ge", "Ge", "Ge", "Ge", "Ge", "Ge", "Ge", "Ge", "Ge", "Ge", "Ge", "Ge", "Ge", "Ge", "Ge", "Ge"], "positions_A": [[0.0, 0.0, 0.997], [0.0, 1.412, 2.99], [1.998, 2.825, 2.99], [1.998, 4.238, 0.997], [0.0, 0.0, 4.984], [0.0, 1.412, 6.978], [1.998, 2.825, 6.978], [1.998, 4.238, 4.984], [0.0, 5.65, 0.997], [0.0, 7.062, 2.99], [1.998, 8.475, 2.99], [1.998, 9.888, 0.997], [0.0, 5.65, 4.984], [0.0, 7.062, 6.978], [1.998, 8.475, 6.978], [1.998, 9.888, 4.984], [3.995, 0.0, 0.997], [3.995, 1.412, 2.99], [5.993, 2.825, 2.99], [5.993, 4.238, 0.997], [3.995, 0.0, 4.984], [3.995, 1.412, 6.978], [5.993, 2.825, 6.978], [5.993, 4.238, 4.984], [3.995, 5.65, 0.997], [3.995, 7.062, 2.99], [5.993, 8.475, 2.99], [5.993, 9.888, 0.997], [3.995, 5.65, 4.984], [3.995, 7.062, 6.978], [5.993, 8.475, 6.978], [5.993, 9.888, 4.984]]}, "structure_after_relaxing": {"cell_A": [[7.99, 0.0, 0.0], [0.0, 11.3, 0.0], [0.0, 0.0, 7.978]], "symbols": ["Si", "Ge", "Ge", "Ge", "Ge", "Ge", "Ge", "Ge", "Ge", "Ge", "Ge", "Ge", "Ge", "Ge", "Ge", "Ge", "Ge", "Ge", "Ge", "Ge", "Ge", "Ge", "Ge", "Ge", "Ge", "Ge", "Ge", "Ge", "Ge", "Ge", "Ge", "Ge"], "positions_A": [[-0.0, -0.001, 0.997], [0.0, 1.39, 2.965], [1.993, 2.818, 2.988], [1.998, 4.238, 0.997], [0.0, -0.001, 4.986], [-0.0, 1.39, 7.008], [1.993, 2.818, 6.985], [1.993, 4.231, 4.986], [0.0, 5.649, 0.997], [0.0, 7.063, 2.992], [1.993, 8.481, 2.988], [1.971, 9.91, 0.997], [0.0, 5.649, 4.986], [0.0, 7.063, 6.981], [1.993, 8.481, 6.985], [1.997, 9.888, 4.986], [3.995, -0.0, 0.997], [3.995, 1.414, 2.991], [5.997, 2.818, 2.988], [5.993, 4.238, 0.997], [3.995, -0.0, 4.986], [3.995, 1.414, 6.981], [5.997, 2.818, 6.985], [5.998, 4.231, 4.986], [3.995, 5.65, 0.997], [3.995, 7.07, 2.987], [5.997, 8.481, 2.988], [6.02, 9.91, 0.997], [3.995, 5.649, 4.986], [3.995, 7.07, 6.985], [5.997, 8.481, 6.985], [5.993, 9.888, 4.986]]}}, "second_layer": {"material": "AlAs0.75Sb0.25", "cell": "one special quasirandom structure of 32 atoms", "unstrained_a_by_Vegards_law_A": 5.79, "mean_strain_in_plane_percent": -2.42, "strain_along_growth_axis_percent": 1.66, "mean_tensile_stress_in_plane_GPa": -3.7, "mean_bond_lengths_A": {"Al–As": 2.446, "Al–Sb": 2.596}, "band_gap_eV": {"HSE06": 1.357, "HSE06 with spin–orbit coupling": 1.26}, "HSE06_valleys_above_conduction_edge_eV": {"X": [0.27, 0.23, 0.0], "Δ": [0.39, 0.38, 0.16], "L": [1.21, 1.19, 0.77, 0.79], "Γ": [1.04]}, "splitting_of_top_two_valence_bands_from_its_parents_under_this_strain_eV": 0.168, "small_cells_own_highest_level_above_the_valence_edge_eV": 0.124, "structure_before_relaxing": {"cell_A": [[7.99, 0.0, 0.0], [0.0, 11.3, 0.0], [0.0, 0.0, 8.309]], "symbols": ["Al", "As", "Al", "As", "Al", "As", "Al", "As", "Al", "As", "Al", "As", "Al", "Sb", "Al", "As", "Al", "As", "Al", "As", "Al", "Sb", "Al", "Sb", "Al", "As", "Al", "As", "Al", "Sb", "Al", "As"], "positions_A": [[0.0, 0.0, 1.039], [0.0, 1.412, 3.116], [1.998, 2.825, 3.116], [1.998, 4.238, 1.039], [0.0, 0.0, 5.193], [0.0, 1.412, 7.271], [1.998, 2.825, 7.271], [1.998, 4.238, 5.193], [0.0, 5.65, 1.039], [0.0, 7.062, 3.116], [1.998, 8.475, 3.116], [1.998, 9.888, 1.039], [0.0, 5.65, 5.193], [0.0, 7.062, 7.271], [1.998, 8.475, 7.271], [1.998, 9.888, 5.193], [3.995, 0.0, 1.039], [3.995, 1.412, 3.116], [5.993, 2.825, 3.116], [5.993, 4.238, 1.039], [3.995, 0.0, 5.193], [3.995, 1.412, 7.271], [5.993, 2.825, 7.271], [5.993, 4.238, 5.193], [3.995, 5.65, 1.039], [3.995, 7.062, 3.116], [5.993, 8.475, 3.116], [5.993, 9.888, 1.039], [3.995, 5.65, 5.193], [3.995, 7.062, 7.271], [5.993, 8.475, 7.271], [5.993, 9.888, 5.193]]}, "structure_after_relaxing": {"cell_A": [[7.99, 0.0, 0.0], [0.0, 11.3, 0.0], [0.0, 0.0, 8.324]], "symbols": ["Al", "As", "Al", "As", "Al", "As", "Al", "As", "Al", "As", "Al", "As", "Al", "Sb", "Al", "As", "Al", "As", "Al", "As", "Al", "Sb", "Al", "Sb", "Al", "As", "Al", "As", "Al", "Sb", "Al", "As"], "positions_A": [[0.016, 0.019, 1.063], [0.019, 1.362, 3.106], [1.987, 2.79, 3.114], [1.982, 4.187, 1.09], [-0.0, 0.041, 5.18], [0.027, 1.359, 7.301], [1.905, 2.916, 7.287], [1.979, 4.177, 5.15], [0.007, 5.608, 1.162], [0.015, 7.083, 3.098], [1.983, 8.495, 3.104], [1.977, 9.895, 1.095], [0.099, 5.696, 5.08], [0.014, 7.061, 7.302], [1.998, 8.697, 7.292], [1.978, 9.902, 5.143], [3.982, -0.063, 1.154], [3.973, 1.375, 3.103], [5.997, 2.708, 3.032], [6.008, 4.2, 1.107], [3.997, -0.038, 5.084], [3.982, 1.363, 7.296], [6.099, 2.841, 7.399], [6.003, 4.188, 5.166], [3.987, 5.587, 1.145], [3.979, 7.081, 3.098], [6.007, 8.472, 3.12], [6.014, 9.896, 1.095], [3.888, 5.673, 5.093], [3.98, 7.06, 7.301], [5.991, 8.672, 7.28], [6.013, 9.899, 5.144]]}}, "superlattice_before_relaxing": {"cell_A": [[7.99, 0.0, 0.0], [0.0, 11.3, 0.0], [0.0, 0.0, 32.604]], "symbols": ["Si", "Ge", "Ge", "Ge", "Ge", "Ge", "Ge", "Ge", "Ge", "Ge", "Ge", "Ge", "Ge", "Ge", "Ge", "Ge", "Ge", "Ge", "Ge", "Ge", "Ge", "Ge", "Ge", "Ge", "Ge", "Ge", "Ge", "Ge", "Ge", "Ge", "Ge", "Ge", "Si", "Ge", "Ge", "Ge", "Ge", "Ge", "Ge", "Ge", "Ge", "Ge", "Ge", "Ge", "Ge", "Ge", "Ge", "Ge", "Ge", "Ge", "Ge", "Ge", "Ge", "Ge", "Ge", "Ge", "Ge", "Ge", "Ge", "Ge", "Ge", "Ge", "Ge", "Ge", "Al", "As", "Al", "As", "Al", "As", "Al", "As", "Al", "As", "Al", "As", "Al", "Sb", "Al", "As", "Al", "As", "Al", "As", "Al", "Sb", "Al", "Sb", "Al", "As", "Al", "As", "Al", "Sb", "Al", "As", "Al", "As", "Al", "As", "Al", "As", "Al", "As", "Al", "As", "Al", "As", "Al", "Sb", "Al", "As", "Al", "As", "Al", "As", "Al", "Sb", "Al", "Sb", "Al", "As", "Al", "As", "Al", "Sb", "Al", "As"], "positions_A": [[7.99, 11.299, 0.997], [0.0, 1.39, 2.965], [1.993, 2.818, 2.988], [1.998, 4.238, 0.997], [0.0, 11.299, 4.986], [0.0, 1.39, 7.008], [1.993, 2.818, 6.985], [1.993, 4.231, 4.986], [0.0, 5.649, 0.997], [0.0, 7.063, 2.992], [1.993, 8.481, 2.988], [1.971, 9.91, 0.997], [0.0, 5.649, 4.986], [0.0, 7.063, 6.981], [1.993, 8.481, 6.985], [1.997, 9.888, 4.986], [3.995, 11.3, 0.997], [3.995, 1.414, 2.991], [5.997, 2.818, 2.988], [5.993, 4.238, 0.997], [3.995, 11.3, 4.986], [3.995, 1.414, 6.981], [5.997, 2.818, 6.985], [5.998, 4.231, 4.986], [3.995, 5.65, 0.997], [3.995, 7.07, 2.987], [5.997, 8.481, 2.988], [6.02, 9.91, 0.997], [3.995, 5.649, 4.986], [3.995, 7.07, 6.985], [5.997, 8.481, 6.985], [5.993, 9.888, 4.986], [7.99, 11.299, 8.975], [0.0, 1.39, 10.943], [1.993, 2.818, 10.966], [1.998, 4.238, 8.975], [0.0, 11.299, 12.964], [0.0, 1.39, 14.986], [1.993, 2.818, 14.963], [1.993, 4.231, 12.964], [0.0, 5.649, 8.975], [0.0, 7.063, 10.97], [1.993, 8.481, 10.966], [1.971, 9.91, 8.975], [0.0, 5.649, 12.964], [0.0, 7.063, 14.959], [1.993, 8.481, 14.963], [1.997, 9.888, 12.964], [3.995, 11.3, 8.975], [3.995, 1.414, 10.969], [5.997, 2.818, 10.966], [5.993, 4.238, 8.975], [3.995, 11.3, 12.964], [3.995, 1.414, 14.959], [5.997, 2.818, 14.963], [5.998, 4.231, 12.964], [3.995, 5.65, 8.975], [3.995, 7.07, 10.965], [5.997, 8.481, 10.966], [6.02, 9.91, 8.975], [3.995, 5.649, 12.964], [3.995, 7.07, 14.963], [5.997, 8.481, 14.963], [5.993, 9.888, 12.964], [0.016, 0.019, 17.019], [0.019, 1.362, 19.062], [1.987, 2.79, 19.07], [1.982, 4.187, 17.046], [7.99, 0.041, 21.136], [0.027, 1.359, 23.257], [1.905, 2.916, 23.243], [1.979, 4.177, 21.106], [0.007, 5.608, 17.118], [0.015, 7.083, 19.054], [1.983, 8.495, 19.06], [1.977, 9.895, 17.051], [0.099, 5.696, 21.036], [0.014, 7.061, 23.258], [1.998, 8.697, 23.248], [1.978, 9.902, 21.099], [3.982, 11.237, 17.11], [3.973, 1.375, 19.059], [5.997, 2.708, 18.988], [6.008, 4.2, 17.063], [3.997, 11.262, 21.039], [3.982, 1.363, 23.252], [6.099, 2.841, 23.355], [6.003, 4.188, 21.122], [3.987, 5.587, 17.101], [3.979, 7.081, 19.054], [6.007, 8.472, 19.076], [6.014, 9.896, 17.051], [3.888, 5.673, 21.049], [3.98, 7.06, 23.256], [5.991, 8.672, 23.236], [6.013, 9.899, 21.1], [0.016, 0.019, 25.343], [0.019, 1.362, 27.386], [1.987, 2.79, 27.394], [1.982, 4.187, 25.37], [7.99, 0.041, 29.46], [0.027, 1.359, 31.581], [1.905, 2.916, 31.567], [1.979, 4.177, 29.43], [0.007, 5.608, 25.442], [0.015, 7.083, 27.378], [1.983, 8.495, 27.384], [1.977, 9.895, 25.375], [0.099, 5.696, 29.36], [0.014, 7.061, 31.582], [1.998, 8.697, 31.573], [1.978, 9.902, 29.423], [3.982, 11.237, 25.434], [3.973, 1.375, 27.383], [5.997, 2.708, 27.312], [6.008, 4.2, 25.387], [3.997, 11.262, 29.364], [3.982, 1.363, 31.576], [6.099, 2.841, 31.679], [6.003, 4.188, 29.446], [3.987, 5.587, 25.425], [3.979, 7.081, 27.378], [6.007, 8.472, 27.4], [6.014, 9.896, 25.375], [3.888, 5.673, 29.373], [3.98, 7.06, 31.581], [5.991, 8.672, 31.56], [6.013, 9.899, 29.424]]}, "superlattice_after_relaxing": {"cell_A": [[7.99, 0.0, 0.0], [0.0, 11.3, 0.0], [0.0, 0.0, 32.604]], "symbols": ["Si", "Ge", "Ge", "Ge", "Ge", "Ge", "Ge", "Ge", "Ge", "Ge", "Ge", "Ge", "Ge", "Ge", "Ge", "Ge", "Ge", "Ge", "Ge", "Ge", "Ge", "Ge", "Ge", "Ge", "Ge", "Ge", "Ge", "Ge", "Ge", "Ge", "Ge", "Ge", "Si", "Ge", "Ge", "Ge", "Ge", "Ge", "Ge", "Ge", "Ge", "Ge", "Ge", "Ge", "Ge", "Ge", "Ge", "Ge", "Ge", "Ge", "Ge", "Ge", "Ge", "Ge", "Ge", "Ge", "Ge", "Ge", "Ge", "Ge", "Ge", "Ge", "Ge", "Ge", "Al", "As", "Al", "As", "Al", "As", "Al", "As", "Al", "As", "Al", "As", "Al", "Sb", "Al", "As", "Al", "As", "Al", "As", "Al", "Sb", "Al", "Sb", "Al", "As", "Al", "As", "Al", "Sb", "Al", "As", "Al", "As", "Al", "As", "Al", "As", "Al", "As", "Al", "As", "Al", "As", "Al", "Sb", "Al", "As", "Al", "As", "Al", "As", "Al", "Sb", "Al", "Sb", "Al", "As", "Al", "As", "Al", "Sb", "Al", "As"], "positions_A": [[7.998, 11.381, 1.043], [-0.003, 1.496, 2.989], [1.992, 2.907, 3.018], [1.974, 4.245, 0.974], [0.001, 11.37, 4.995], [0.001, 1.468, 7.023], [1.993, 2.902, 7.02], [1.996, 4.321, 5.019], [0.004, 5.659, 1.15], [-0.002, 7.157, 3.059], [1.988, 8.561, 3.006], [1.95, 9.985, 1.015], [-0.0, 5.733, 5.041], [0.001, 7.149, 7.028], [1.993, 8.567, 7.028], [2.001, 9.961, 5.015], [3.991, 11.299, 1.165], [3.999, 1.519, 3.06], [6.0, 2.914, 3.06], [6.017, 4.248, 1.029], [3.995, 11.38, 5.032], [3.995, 1.495, 7.025], [5.997, 2.899, 7.035], [5.994, 4.323, 5.049], [3.992, 5.616, 1.104], [3.998, 7.154, 3.006], [6.004, 8.572, 2.986], [6.042, 9.983, 0.974], [3.996, 5.745, 5.02], [3.994, 7.156, 7.022], [5.998, 8.566, 7.022], [5.99, 9.962, 5.007], [7.991, 11.383, 8.997], [0.0, 1.463, 10.968], [1.991, 2.895, 11.018], [1.997, 4.317, 9.022], [0.001, 11.391, 13.002], [-0.006, 1.434, 15.048], [1.999, 2.84, 14.975], [1.995, 4.322, 13.016], [-0.0, 5.732, 9.018], [0.001, 7.146, 11.008], [1.991, 8.566, 11.015], [1.968, 9.996, 9.02], [-0.001, 5.738, 13.0], [-0.004, 7.067, 15.042], [1.997, 8.467, 14.958], [1.997, 9.973, 13.021], [3.994, 11.381, 9.015], [3.994, 1.49, 11.006], [5.998, 2.892, 11.012], [5.993, 4.317, 9.025], [3.993, 11.39, 13.005], [4.0, 1.434, 15.039], [5.991, 2.85, 14.945], [5.995, 4.325, 12.996], [3.995, 5.732, 9.01], [3.994, 7.155, 10.997], [5.998, 8.566, 11.018], [6.022, 9.995, 9.019], [3.995, 5.739, 12.991], [3.998, 7.063, 15.044], [5.991, 8.48, 14.975], [5.992, 9.977, 13.027], [0.004, -0.07, 17.009], [0.021, 1.275, 19.053], [1.991, 2.712, 19.046], [1.999, 4.173, 17.061], [7.989, -0.027, 21.128], [0.026, 1.285, 23.241], [1.904, 2.836, 23.206], [1.974, 4.097, 21.077], [0.001, 5.596, 17.01], [0.018, 7.009, 19.01], [1.99, 8.427, 19.043], [1.999, 9.818, 17.015], [0.099, 5.618, 20.988], [0.013, 6.98, 23.214], [1.999, 8.614, 23.207], [1.976, 9.836, 21.073], [3.99, 11.232, 16.982], [3.97, 1.283, 19.006], [5.996, 2.623, 18.926], [5.99, 4.17, 17.023], [3.997, 11.189, 21.0], [3.982, 1.288, 23.213], [6.1, 2.765, 23.307], [6.005, 4.104, 21.064], [3.992, 5.607, 17.029], [3.976, 7.008, 19.05], [6.0, 8.389, 19.079], [5.99, 9.812, 17.057], [3.887, 5.583, 21.022], [3.981, 6.978, 23.224], [5.99, 8.59, 23.198], [6.014, 9.832, 21.079], [0.015, -0.064, 25.315], [0.018, 1.285, 27.355], [1.988, 2.708, 27.331], [1.982, 4.111, 25.321], [7.991, -0.058, 29.416], [0.028, 1.285, 31.545], [1.892, 2.883, 31.513], [1.978, 4.093, 29.355], [0.007, 5.529, 25.399], [0.014, 6.998, 27.341], [1.985, 8.406, 27.324], [1.978, 9.815, 25.328], [0.099, 5.604, 29.323], [0.019, 7.036, 31.522], [1.993, 8.698, 31.535], [1.98, 9.817, 29.346], [3.983, 11.158, 25.394], [3.974, 1.297, 27.345], [5.998, 2.631, 27.261], [6.009, 4.122, 25.337], [3.996, 11.175, 29.323], [3.982, 1.331, 31.522], [6.114, 2.792, 31.663], [6.003, 4.097, 29.402], [3.988, 5.505, 25.389], [3.981, 6.992, 27.344], [6.005, 8.385, 27.334], [6.012, 9.817, 25.326], [3.888, 5.584, 29.342], [3.976, 7.047, 31.516], [5.998, 8.658, 31.499], [6.011, 9.817, 29.336]]}, "run_times": ["r²SCAN+rVV10 relaxation of a strained layer in VASP, 2 runs (32 atoms): 842 to 2,300 s each on 16 vCPUs (AMD EPYC).", "r²SCAN and HSE06 levels of a strained layer in VASP, 2 runs (32 atoms): 643 to 3,986 s each on 16 vCPUs (AMD EPYC).", "r²SCAN levels of a strained layer, without and with spin–orbit coupling, in VASP, 2 runs (32 atoms): 446 to 894 s each on 16 vCPUs (AMD EPYC, Intel Xeon).", "r²SCAN relaxation of the superlattice in VASP (128 atoms): 1,832 s on 60 vCPUs (AMD EPYC)."]}